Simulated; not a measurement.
{"formula": "K6Cu2O5", "space_group": "C2/m", "property": "relaxed structure and formation energy", "method": {"name": "r²SCAN", "program": "dft", "known_error": "On oxides and halides in our tests, it missed measured formation enthalpies by 0.07 eV per atom and volumes by 1% on average. Its competing phases and elements may have used any of our builds. Put on one zero, their energies agreed within 0.13 meV per atom in nine of ten, but about one magnetic run in fifty ended in another state."}, "notes": ["A learned potential took the relaxation's first steps, and DFT finished it. No distortion of lower symmetry was looked for, except any that an order of spins or orbitals brings, so the crystal may be unstable against one.", "The hull is built from a list of measured and predicted phases of these elements, in the same method. Most of those were relaxed by a learned potential and then loosely by DFT, which in a few left the potential's cell as it was.", "In our tests the cohesive energies of 22 transition metals missed by 0.4 eV per atom on average, and a compound carries its elements' errors in proportion.", "A label such as K1 counts that element's sites, in the structure's order.", "The formation energy is relative to bcc K, fcc Cu and O₂ molecules.", "Our list of phases has no other structure of this formula, so none was compared.", "r²SCAN binds monovalent Cu in oxides too weakly against divalent Cu and the metal, by about 0.1 eV for each Cu atom in our test against measurement. So it makes Cu₂O unstable against CuO and Cu, though the real one is stable.", "Its gap is called direct or indirect in the zone of the magnetic cell, which is twice as large as the crystal's primitive cell and folds its bands.", "r²SCAN can choose the wrong magnetic order, or give one to a crystal that really has none."], "caution": "Some of these results are doubtful; see the notes after them.", "structure": {"cell": {"a": 6.753, "b": 11.245, "c": 6.586, "beta": 87.55}, "sites": [["K", "4g", 0, 0.2396, 0], ["K", "4h", 0, 0.2119, 0.5], ["K", "4i", 0.3465, 0, 0.6785], ["Cu", "4i", 0.2037, 0, 0.182], ["O", "2a", 0, 0, 0], ["O", "8j", 0.1792, 0.3673, 0.7111]], "relaxed_in": "r²SCAN", "before_relaxation": {"source": "a calculated one, made by putting other elements into a structure from the Materials Project or the Crystallography Open Database and relaxing it with the learned potential PET-OMat", "space_group": "C2/m", "cell": {"a": 6.675, "b": 11.929, "c": 6.589, "beta": 90.21}, "sites": [["K", "4g", 0, 0.2253, 0], ["K", "4h", 0, 0.2222, 0.5], ["K", "4i", 0.3419, 0, 0.7138], ["Cu", "4i", 0.209, 0, 0.2036], ["O", "2a", 0, 0, 0], ["O", "8j", 0.2045, 0.3571, 0.7337]]}}, "values": {"formation_energy_eV_per_atom": -1.162, "energy_above_hull_meV_per_atom": 52, "cohesive_energy_eV_per_atom": 3.25, "band_gap_eV": 0.84, "gap_is_direct": false, "least_direct_gap_eV": 0.85, "density_g_per_cm3": 2.94, "volume_Å3_per_atom": 19.22, "magnetic_order": "antiferromagnetic", "kind_of_order_is_decided_in_this_method": true, "net_moment_μB_per_formula_unit": 0.0, "dimensions_of_bonding": 3, "is_polar": false, "nearest_neighbours_Å": {"Cu–O": 1.84, "K–O": 2.57}, "neighbours": {"K1": "5 O (2 at 2.64, 1 at 2.69 and 2 at 3.18 Å)", "K2": "4 O (2 at 2.57 and 2 at 2.68 Å) [KO₄, with angles of 94, 97, 110 and 141°]", "K3": "5 O (2 at 2.71, 2 at 2.98 and 1 at 3.09 Å) and 1 K at 3.07 Å", "Cu": "3 O (2 at 1.84 and 1 at 1.86 Å) [CuO₃ trigonal plane]", "O1": "2 Cu at 1.86 Å (180° apart) and 4 K (2 at 2.69 and 2 at 3.09 Å)", "O2": "1 Cu at 1.84 Å and 6 K at 2.57 to 3.18 Å"}, "shortest_distances_of_other_pairs_Å": {"K–Cu": 3.21, "Cu–Cu": 3.73}, "lowest_mixture_of_other_formulas": [{"formula": "K3CuO3", "space_group": "P-1", "share_of_atoms": 0.538, "formation_energy_eV_per_atom": -1.232, "structure_is_by_analogy": true}, {"formula": "K3CuO2", "space_group": "P4_12_12", "share_of_atoms": 0.462, "formation_energy_eV_per_atom": -1.193, "structure_is_from": "the Materials Project"}], "energy_above_that_mixture_meV_per_atom": 52}, "notes_on_the_results": {"notes": ["Through its 3 O, Cu shares a corner with 1 Cu (Cu–O–Cu 180°). That count leaves out K.", "Against the structure on which the magnetic orders were first compared, the lowest one's relaxation strains the crystal by up to 3.3% and shifts atoms by up to 0.14 Å.", "Without a U, the gap in r²SCAN of a compound with moments on an open d shell can be several times too narrow."]}, "run_times": {"relaxation_and_ground_state": ["r²SCAN single point, 2 runs (13 atoms): 19 s (90 k-points, light settings) and 26 s (36 k-points, spin-polarised) on 4 vCPUs (Intel Xeon).", "r²SCAN single point, 21 runs (spin-polarised): from 4 s (13 atoms, 90 k-points, light settings) to 54 s (26 atoms, 96 k-points) on 16 vCPUs, summing to 6.2 min.", "r²SCAN relaxation, 2 runs (spin-polarised, 7 steps): 20 s (13 atoms, 90 k-points) and 38 s (26 atoms, 48 k-points) on 16 vCPUs (Intel Xeon).", "r²SCAN single point with band energies, 3 runs (26 atoms, 96 k-points, spin-polarised): from 13 s (bands at 10 k-points) to 77 s (bands at 93 k-points) on 16 vCPUs, summing to 1.8 min.", "Together these used 2.4 vCPU-hours."]}}